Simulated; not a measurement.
{"material": "A free film of zinc blende (F-43m) GaN with (110) faces, 10 layers of cations thick, in a 2×2 cell, at its crystal's own lattice, with 3 × (H2O taken up) on each face of the cell", "series": ["A free film of a compound in the phase zinc blende (F-43m) with (110) faces, 10 layers of cations thick, in a 2×2 cell, at its crystal's own lattice, with 3 × (H2O taken up) on each face of the cell. What changes is the compound.", "A free film of zinc blende (F-43m) GaN with (110) faces, 10 layers of cations thick, in a 2×2 cell, at its crystal's own lattice, with n × (H2O taken up) on each face of the cell. What changes is the number n.", "A free film of zinc blende (F-43m) GaN with (110) faces, 10 layers of cations thick, in a 2×2 cell, at its crystal's own lattice, with both faces ended alike. What changes is the ending."], "method": "Plane-wave PAW DFT in VASP 6.6.1, with static nuclei and a 600 eV cutoff, on a neutral periodic film of Ga40N40H12O6 with 14 Å of vacuum and a dipole correction. It was cut from the crystal's r²SCAN+rVV10 structure (indexed on a cell of 4.501, 4.501 and 4.501 Å at 90.0°, 90.0° and 90.0°), with a face of 6.365 × 9.002 Å at 90.0°. Energies are on a 3×1 k-mesh that is shifted off Γ. Levels are on a 3×2 one with Γ, which can miss a band's edge, and so are HSE06's energies, as differences from r²SCAN+rVV10's. One-shot HSE06 is HSE06's energy and levels on r²SCAN+rVV10's orbitals, without self-consistency. There is no vibrational energy, substrate or electrode. The learned potential PET-MAD, with an electrostatic term of ours, relaxed 850 arrangements of a face on 1 cut of the crystal, with the inside held, and then 48 whole films. It also relaxed 4 starts made from the forms that like films take at another thickness or strain, in a smaller cell or in a like compound. With steps from PET-MAD, r²SCAN+rVV10 relaxed 7 structures, and this is the lowest that keeps the phase. The others ended +0.02, +0.04, +0.08, +0.19, +0.25 and +0.26 eV from it. No larger cell was searched, and no other phase unless this film or a like one fell into it. Its cations were cut only as they can be in the face's smallest cell. Every atom was free, with no symmetry. The other functionals' values are single points on that structure and on its crystal's. By our own marks, a film keeps its phase if at most a twentieth of its middle layers' bonds break, as few are new, and as vectors they lie within 0.35 Å of the crystal's on average. A bond that moves by over 1.2 Å counts as broken.", "known_errors": ["r²SCAN+rVV10's adsorption energies of water, with no vibrations, against 10 heats measured on oxides' powders: 39% off on average (our mark is 25%), and 10 are too large in size; the changes between them are 59% off (mark 50%), and 26 of 33 go the right way. This missed our marks.", "r²SCAN+rVV10's adsorption energies of water and ammonia, with no vibrations, against 6 from thermal desorption off single faces of TiO2 and MgO: 24% off on average (our mark is 25%), and 5 are too large in size; the changes between them are 40% off (mark 50%), and 6 of 6 go the right way. This met our marks.", "r²SCAN+rVV10's surface energies with water, against 7 measured on powders: 62% off on average (our mark is 25%), and 0 are too large in size; the changes between them are 92% off (mark 50%), and 13 of 17 go the right way. This missed our marks.", "The crystals' ionisation energies in HSE06, one-shot or self-consistent, against 9 from photoemission on oxides and GaN: 7% off on average (our mark is 10%), and 3 are too large in size; the changes between them are 71% off (mark 50%), and 24 of 27 go the right way. This missed our marks.", "A search with twice the effort, from another seed, found a lower form, by over 0.02 J/m², in 3 of 34 films with an ending or moved ions that keep their phase. The largest gain was 0.09 J/m², or 8% of their mean surface energy.", "The records give the forms so found, but a film with no such start may have missed as much.", "With hydrogen on the faces, the levels depend on which of several nearly tied arrangements is lowest. In 33 of our first 94 watered films with several forms, those within 0.1 eV of each other differed by over 0.5 eV in the vacuum's step, and by up to 1.9 eV, or 30% of an ionisation energy.", "In PBEsol, Quantum ESPRESSO's energies for each area differ from VASP's by 1.1% on average, in 82 of our bare films.", "On average over the 22 of our bare GaN films that had both, one-shot HSE06 differs from self-consistent HSE06 by 0.2% in the energy for each area, +0.15 eV (+2.4%) in the ionisation energy and -0.00 eV (-0.1%) in the gap."], "thickness_at_the_crystal's_density_nm": 1.59, "r²SCAN+rVV10_phase": "Of the 96 bonds that its middle has as cut, it has broken 0, and it has made 0 new. As vectors they lie 0.02 Å from the crystal's. The coordination there is 4.0. So it keeps its phase.", "energies": {"about": "The film's energy over that of its crystal and the gases, for the area of its two faces, so it's their mean. The cell takes up 6 H2O, as free molecules at 0 K.", "surface_energy_J_per_m2": {"r²SCAN+rVV10": 0.086, "r²SCAN": -0.039, "PBEsol": 0.001, "LDA": -0.113, "one-shot HSE06": 0.034}, "the_compound's_usual_phase": "wurtzite (P6₃mc)", "the_film's_energy_over_that_phase's_crystal_and_the_gases_meV_per_cation": {"r²SCAN+rVV10": 29.0, "r²SCAN": 6.9, "PBEsol": 12.0, "LDA": -8.7, "one-shot HSE06": 24.0}, "its_own_crystal's_part_of_that_meV_per_cation": {"r²SCAN+rVV10": 13.6, "r²SCAN": 13.8, "PBEsol": 11.9, "LDA": 11.4, "one-shot HSE06": 17.9}, "coverage": "5.24 × (H2O taken up) per nm²", "energy_of_the_change_from_the_bare_film_eV": {"for": "each (H2O taken up)", "r²SCAN+rVV10": -2.59, "r²SCAN": -2.465, "PBEsol": -2.309, "LDA": -2.665, "one-shot HSE06": -2.268, "methods_agree_on_the_sign": "yes"}}, "r²SCAN+rVV10_stress": {"about": "The film's stress beyond its crystal's, as the mean of its two faces. It's positive where a face would shrink, and x is along the cell's first axis.", "surface_stress_N_per_m": {"xx": 2.41, "yy": 0.0, "xy": -0.11}}, "levels_eV": {"the_top's_vacuum_over_the_bottom's": {"r²SCAN+rVV10": 0.0, "r²SCAN": 0.0, "PBEsol": 0.0, "LDA": 0.0}, "about_the_edges": "Against the vacuum beside each face. The film's own edges are its last filled and first empty levels, wherever in the film they lie. The crystal's edges are those of the bulk, placed by the mean potential at the middle layers' cations, so they leave out surface states and confinement.", "the_film's_own_edges": {"r²SCAN+rVV10": {"top": {"ionisation_energy": 5.79, "electron_affinity": 3.66}, "bottom": {"ionisation_energy": 5.79, "electron_affinity": 3.66}, "gap": 2.13}, "one-shot HSE06": {"top": {"ionisation_energy": 6.44, "electron_affinity": 3.35}, "bottom": {"ionisation_energy": 6.44, "electron_affinity": 3.35}, "gap": 3.09}}, "the_crystal's_edges": {"r²SCAN+rVV10": {"top": {"ionisation_energy": 5.9, "electron_affinity": 3.79}, "bottom": {"ionisation_energy": 5.9, "electron_affinity": 3.79}, "gap": 2.1}, "one-shot HSE06": {"top": {"ionisation_energy": 6.45, "electron_affinity": 3.48}, "bottom": {"ionisation_energy": 6.44, "electron_affinity": 3.48}, "gap": 2.96}}, "change_in_the_crystal's_ionisation_energy_from_the_bare_film_as_the_faces'_mean": {"r²SCAN+rVV10": -0.23, "one-shot HSE06": -0.24, "methods_agree_on_the_sign": "yes"}}, "r²SCAN+rVV10_structure": {"about": "Coordinations are Hoppe's effective ones, with their weighted bond lengths. An anion's charge is Bader's, with its hydrogens'. A face's anions are those down to 1.2 Å under its outer layer of cations.", "space_group_within_0.05_A": "P1", "its_cut_leaves_two_like_faces": true, "the_crystal": {"coordination": 4.0, "bond_A": 1.949, "bader_charge_e": 1.61, "anions": ["4 N on 4 cations at 1.95 Å, -1.61 e"]}, "layers_of_cations_from_the_top": {"coordination": [4.0, 4.0, 4.0, 4.0, 4.0, 4.0, 4.0, 4.0, 4.0, 4.0], "bond_A": [1.938, 1.936, 1.951, 1.948, 1.949, 1.949, 1.948, 1.951, 1.936, 1.938], "bader_charge_e": [1.69, 1.64, 1.61, 1.61, 1.61, 1.61, 1.61, 1.61, 1.64, 1.69]}, "spacings_between_them_A": [1.669, 1.555, 1.606, 1.58, 1.597, 1.58, 1.606, 1.555, 1.668], "their_changes_from_the_crystal's_percent": [4.9, -2.3, 0.9, -0.7, 0.4, -0.7, 0.9, -2.3, 4.8], "each_face's_anions_and_any_foreign_ones_inside": {"top": ["1 NH on 2 cations at 1.95 Å, -1.02 e", "2 NH on 3 cations at 1.98 Å, -1.04 e", "1 NH2 on 1 cation at 1.89 Å, -0.53 e", "2 O on 3 cations at 1.90 Å, -1.31 e", "1 OH on 1 cation at 1.81 Å, -0.67 e"], "bottom": ["1 NH on 2 cations at 1.95 Å, -1.02 e", "2 NH on 3 cations at 1.98 Å, -1.03 e", "1 NH2 on 1 cation at 1.89 Å, -0.53 e", "2 O on 3 cations at 1.90 Å, -1.31 e", "1 OH on 1 cation at 1.81 Å, -0.67 e"]}, "cell_A": [[6.365, 0.0, 0.0], [0.0, 9.002, 0.0], [0.0, 0.0, 33.1]], "fractional_positions": {"H": "0.2667 0.8037 0.7891; 0.0001 0.3252 0.7804; 0.5840 0.8751 0.7697; 0.1501 0.9369 0.7656; 0.4964 0.0743 0.7426; 0.9969 0.5527 0.7366; 0.7467 0.3029 0.2634; 0.2467 0.8244 0.2574; 0.9000 0.6871 0.2345; 0.3338 0.6251 0.2304; 0.7500 0.0750 0.2197; 0.0162 0.5539 0.2109", "N": "0.2778 0.8687 0.7640; 0.9998 0.3478 0.7503; 0.4992 0.1474 0.7188; 0.9968 0.6322 0.7136; 0.7507 0.3724 0.6695; 0.2463 0.3735 0.6692; 0.2546 0.8732 0.6681; 0.7424 0.8732 0.6681; 0.4984 0.1246 0.6211; 0.4988 0.6194 0.6201; 0.9986 0.6251 0.6198; 0.9985 0.1225 0.6185; 0.7494 0.3726 0.5724; 0.2481 0.3726 0.5723; 0.7479 0.8730 0.5723; 0.2497 0.8728 0.5720; 0.4989 0.1230 0.5244; 0.4987 0.6225 0.5240; 0.9991 0.6232 0.5240; 0.9989 0.1229 0.5233; 0.7488 0.8730 0.4766; 0.7490 0.3732 0.4762; 0.2490 0.3725 0.4761; 0.2491 0.8731 0.4756; 0.4980 0.6229 0.4280; 0.9998 0.6229 0.4279; 0.4995 0.1227 0.4279; 0.9983 0.1228 0.4275; 0.7486 0.8727 0.3815; 0.7486 0.3752 0.3803; 0.2489 0.3695 0.3800; 0.2486 0.8747 0.3789; 0.4925 0.6232 0.3321; 0.0047 0.6234 0.3319; 0.9965 0.1236 0.3308; 0.5009 0.1225 0.3307; 0.7468 0.3823 0.2864; 0.2494 0.8976 0.2813; 0.7498 0.0979 0.2498; 0.0276 0.6187 0.2360", "O": "0.7315 0.8605 0.7628; 0.4963 0.6308 0.7116; 0.0018 0.1100 0.7074; 0.7519 0.8601 0.2926; 0.2463 0.3810 0.2884; 0.4813 0.6107 0.2374", "Ga": "0.7809 0.2497 0.7187; 0.2193 0.2523 0.7184; 0.7457 0.7511 0.7171; 0.2490 0.7518 0.7170; 0.4989 0.0043 0.6700; 0.4988 0.4930 0.6681; 0.9979 0.4997 0.6675; 0.9984 0.9862 0.6639; 0.7496 0.2481 0.6208; 0.2474 0.2482 0.6207; 0.7447 0.7471 0.6202; 0.2525 0.7470 0.6201; 0.4988 0.9988 0.5727; 0.9989 0.4984 0.5720; 0.4987 0.4965 0.5719; 0.9988 0.9974 0.5710; 0.7484 0.7476 0.5244; 0.2487 0.2477 0.5242; 0.7492 0.2479 0.5242; 0.2494 0.7480 0.5238; 0.4992 0.9981 0.4761; 0.4985 0.4977 0.4760; 0.9995 0.4979 0.4760; 0.9987 0.9977 0.4755; 0.7488 0.7474 0.4290; 0.2489 0.2467 0.4282; 0.7490 0.2485 0.4281; 0.2491 0.7488 0.4273; 0.4948 0.4971 0.3800; 0.0026 0.4970 0.3799; 0.4997 0.9983 0.3794; 0.9975 0.9983 0.3793; 0.7485 0.7363 0.3361; 0.7481 0.2498 0.3325; 0.2489 0.2431 0.3319; 0.2490 0.7544 0.3301; 0.4957 0.5012 0.2830; 0.9989 0.5020 0.2830; 0.9694 0.0024 0.2816; 0.5310 0.9998 0.2813"}}, "run_times": ["a search of the faces with the learned potential PET-MAD, 5 runs (20 to 98 atoms): 64 to 568 s each on 16 vCPUs (AMD EPYC, Intel Xeon).", "relaxations with the learned potential PET-MAD, 2 runs (98 atoms): 41 to 63 s each on 8 vCPUs (AMD EPYC, Intel Xeon).", "a film's PBEsol single point in Quantum ESPRESSO (20 atoms): 205 s on 16 vCPUs (AMD EPYC).", "a crystal's PBEsol single point in Quantum ESPRESSO (2 atoms): 15 s on 8 vCPUs (Intel Xeon)."]}